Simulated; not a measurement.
{"formula": "LaBiO2Cl2", "space_group": "P4mm", "property": "electric field gradients and quadrupole couplings", "method": {"name": "r²SCAN", "program": "dft", "known_error": "In our tests on 74 crystals, 83 quadrupole couplings of various elements lay typically 10% from the measured ones, and within 25% four times in five, though small ones can be far off."}, "notes": ["The gradients are for atoms at rest. Vzz is the tensor's principal value of largest size. A coupling is the size of eQVzz/h, for the isotope's tabulated quadrupole moment Q (Stone, IAEA, INDC(NDS)-0833, 2021, and for Bi arXiv:2503.19488). A site's number counts its element's sites in the structure's order. The gradients are calculated with harder PAW data than usual, which can change the gradients at elements other than Bi by about a tenth.", "Spin–orbit coupling is left out, which can move the gradients at and beside Bi. In our tests it moved some heavy elements' by next to nothing, and Bi's in Bi₂Se₃ by over half.", "The remaining notes are on the crystal's structure and ground state.", "With spin–orbit coupling a gap in r²SCAN is usually too narrow, so it needn't be nearer the real one than the gap without."], "values": {"sites": {"La": {"Vzz_1e21_V_per_m2": -0.24, "asymmetry": 0.0, "isotope": "139La", "quadrupole_coupling_size_MHz": 1.21, "highest_NQR_line_MHz": 0.259}, "Bi": {"Vzz_1e21_V_per_m2": -9.5, "asymmetry": 0.0, "Vzz_axis": "along c", "isotope": "209Bi", "quadrupole_coupling_size_MHz": 97.0, "highest_NQR_line_MHz": 16.2}, "O": {"Vzz_1e21_V_per_m2": 5.7, "asymmetry": 0.78, "isotope": "17O", "quadrupole_coupling_size_MHz": 3.53, "highest_NQR_line_MHz": 0.968}, "Cl1": {"Vzz_1e21_V_per_m2": 0.81, "asymmetry": 0.0, "isotope": "35Cl", "quadrupole_coupling_size_MHz": 1.6, "highest_NQR_line_MHz": 0.8}, "Cl2": {"Vzz_1e21_V_per_m2": -3.59, "asymmetry": 0.0, "isotope": "35Cl", "quadrupole_coupling_size_MHz": 7.1, "highest_NQR_line_MHz": 3.55}}}, "structure": {"cell": {"a": 4.016, "c": 7.152}, "sites": [["La", "1a", 0, 0, 0], ["Bi", "1b", 0.5, 0.5, 0.3457], ["O", "2c", 0.5, 0, 0.1871], ["Cl", "1a", 0, 0, 0.5603], ["Cl", "1b", 0.5, 0.5, 0.8362]], "relaxed_in": "r²SCAN", "starting_structure": "a calculated one from the Open Quantum Materials Database"}, "ground_state": {"method": "r²SCAN", "program": "dft", "energy_above_hull_meV_per_atom": 30, "magnetic_order": "none"}, "notes_on_the_results": {"notes": ["By Löwdin's projections, Bi's p orbital along the axis of Vzz holds 0.58 electrons, and the two across it 0.53 each on average. These counts move charge from anions to cations, so they compare only between sites with like neighbours, and to about 0.03 electron. In our tests an imbalance of under 0.2 electron followed the gradient poorly.", "The remaining notes are on the crystal's structure and ground state.", "The crystal lies 30 meV per atom above another structure of this formula, one from our own calculations in space group Imma.", "Without spin–orbit coupling, a wide gap in r²SCAN of an oxide of Bi is typically within about 10% of the measured edge of absorption."]}, "run_times": {"this_property": ["r²SCAN single point with electric field gradients (6 atoms, 384 k-points, 800 eV cutoff): 22 s on 4 vCPUs (Intel Xeon).", "r²SCAN single point (6 atoms, 384 k-points): 9 s on 4 vCPUs (Intel Xeon).", "Together these used 2.1 vCPU-minutes."]}}